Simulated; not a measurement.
{"formula": "Y3Zr3NiTe2", "space_group": "P-62m", "property": "plasma frequency and Fermi velocity", "method": {"name": "r²SCAN", "program": "The DFT code and BoltzTraP2 26.3.1", "known_error": "In our tests on 28 metals, its plasma frequencies missed the measured ones by 13% in the median and were mostly too high, most of all in the magnets Fe and FeSn, at 1.7 and 2.6 times the measured."}, "notes": ["BoltzTraP2 interpolated the bands from 108 irreducible k-points. The sums over the Fermi surface are at 300 K, without spin–orbit coupling. The plasma frequency is Drude's, unscreened. All electrons are taken to have one mean free path λ, which isn't calculated. Correlations that make electrons heavier are left out."], "structure": {"cell": {"a": 7.983, "c": 3.94}, "sites": [["Y", "3f", 0.3978, 0, 0], ["Zr", "3g", 0.7755, 0, 0.5], ["Ni", "1a", 0, 0, 0], ["Te", "2d", "1/3", "2/3", 0.5]], "relaxed_in": "r²SCAN", "starting_structure": "a calculated one from the Open Quantum Materials Database"}, "values": {"plasma_frequency_eV": 2.46, "rms_fermi_velocity_1e5_m_per_s": 2.93, "resistivity_times_mean_free_path_1e-16_ohm_m2": 24.2, "lowest_plasma_frequency_eV": 1.68, "highest_plasma_frequency_eV": 3.54, "resistivity_times_mean_free_path_along_best_axis_1e-16_ohm_m2": 11.6, "resistivity_times_mean_free_path_along_worst_axis_1e-16_ohm_m2": 52.3}, "ground_state": {"method": "r²SCAN", "program": "dft", "energy_above_hull_meV_per_atom": 57, "magnetic_order": "none"}, "notes_on_the_results": {"notes": ["The plasma frequency is 1.68 eV in the ab plane and 3.54 along c, with a root mean square of 2.46. On their own k-mesh, these sums have 0.65 states per eV and atom at the Fermi level.", "The resistivity times λ is 52.3 × 10⁻¹⁶ Ω m² in the ab plane and 11.6 along c, with a harmonic mean of 24.2."]}, "run_times": {"this_property": ["r²SCAN single point with band energies (9 atoms, 250 k-points, bands at 49 k-points): 23 s on 4 vCPUs (AMD EPYC).", "r²SCAN single point with band energies, 2 runs (9 atoms, 250 k-points): 17 s (bands at 108 k-points) and 22 s (bands at 320 k-points) on 16 vCPUs (AMD EPYC).", "BoltzTraP2, band interpolation and Boltzmann transport, 2 runs (9 atoms, 7 bands): 3 s (49 irreducible k-points) and 3 s (108 irreducible k-points) on 4 vCPUs (AMD EPYC).", "Together these used 12 vCPU-minutes."]}}